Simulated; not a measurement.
{"series": "Core levels of the products of the adsorption of AlMe2(OiPr) on bare oxides", "what_changes": "the oxide", "about": "These values are gathered from the members' own records, and the series may have further members that aren't given here. A pair of members is compared in the methods that have both. The methods disagree on it if two put it in opposite orders, each by more than any stated margin, and it's otherwise too close to tell if one is within that margin. Signs are counted likewise. A percentage is null where the mean size is within the margin. Agreement between methods doesn't show that they're right.", "quantities": [{"quantity": "Al 2p3/2 binding energy from the clean face's vacuum level, in eV", "methods_and_checks": ["Plane-wave PAW DFT in VASP 6.6.1, as the difference of total energies with and without a core hole, corrected on a surface for the hole's periodic images. Each functional takes the same structure, which r²SCAN+rVV10 in our DFT code relaxed, mostly from a learned potential's proposal. Each element's binding energies are tied to one measured line, so the functionals' agreement on their size shows little, and it's their changes between members that test them. The runs have a frozen core, and on our test molecules r²SCAN's 2p shifts of Al, Si, P and S were on average 6 to 7% larger than all-electron PySCF's, by up to 0.6 eV, and some metals' were off by as large a share or more. A small shift whose initial- and final-state parts nearly cancel can be off by a larger one. A member with unlike atoms of an element gives the sort that its note names. Unless the quantity names an element, that atom can be of another element from one member to the next, as the one that binds comes first. Outside metals each face has its own zero, its vacuum level, so a change of binding energy between faces includes that of their potentials, and spectra wouldn't show it as it stands. Members can differ in their site and coverage, and their own records have the known errors."], "members": [{"member": "bare α-Al₂O₃(0001)", "note": "2p3/2 of Al in C4H10AlO, bonded to O and C, and to 3 O of the surface; its sort is unchecked against measurements", "r²SCAN": 80.01, "HSE06": 79.95, "PBEsol": 79.75}, {"member": "bare Cu₂O(111)", "note": "2p3/2 of Al in C4H10AlO, bonded to O and C, and to 2 O of the surface; its own record has a doubt; its sort is unchecked against measurements", "r²SCAN": 78.46, "HSE06": 78.42, "PBEsol": 78.34}, {"member": "bare β-Ga₂O₃(010)", "note": "2p3/2 of Al in C4H10AlO, bonded to C and O, and to 3 O of the surface; its sort is unchecked against measurements", "r²SCAN": 79.08, "HSE06": 79.0, "PBEsol": 78.92}], "agreement": {"margin": 0.1, "all methods": {"on_each_member's_sign": {"agree": 3, "disagree": 0}, "on_each_pair's_order": {"agree": 3, "disagree": 0}}, "HSE06 against r²SCAN": {"on_each_member's_sign": {"agree": 3, "disagree": 0}, "on_each_pair's_order": {"agree": 3, "disagree": 0}, "mean_difference": -0.06, "mean_absolute_difference_as_percent_of_the_mean_size": 0.1, "mean_absolute_difference_in_changes_between_members_as_percent_of_their_mean_size": 2.6}, "PBEsol against r²SCAN": {"on_each_member's_sign": {"agree": 3, "disagree": 0}, "on_each_pair's_order": {"agree": 3, "disagree": 0}, "mean_difference": -0.18, "mean_absolute_difference_as_percent_of_the_mean_size": 0.2, "mean_absolute_difference_in_changes_between_members_as_percent_of_their_mean_size": 9.0}}}, {"quantity": "shift from free AlMe2(OiPr)'s Al bonded to O and 2 C, in eV", "methods_and_checks": ["Plane-wave PAW DFT in VASP 6.6.1, as the difference of total energies with and without a core hole, corrected on a surface for the hole's periodic images. Each functional takes the same structure, which r²SCAN+rVV10 in our DFT code relaxed, mostly from a learned potential's proposal. Each element's binding energies are tied to one measured line, so the functionals' agreement on their size shows little, and it's their changes between members that test them. The runs have a frozen core, and on our test molecules r²SCAN's 2p shifts of Al, Si, P and S were on average 6 to 7% larger than all-electron PySCF's, by up to 0.6 eV, and some metals' were off by as large a share or more. A small shift whose initial- and final-state parts nearly cancel can be off by a larger one. A member with unlike atoms of an element gives the sort that its note names. Unless the quantity names an element, that atom can be of another element from one member to the next, as the one that binds comes first. Outside metals each face has its own zero, its vacuum level, so a change of binding energy between faces includes that of their potentials, and spectra wouldn't show it as it stands. Members can differ in their site and coverage, and their own records have the known errors."], "members": [{"member": "bare α-Al₂O₃(0001)", "note": "2p3/2 of Al in C4H10AlO, bonded to O and C, and to 3 O of the surface; counted from free AlMe2(OiPr)'s Al bonded to O and 2 C; its sort is unchecked against measurements", "r²SCAN": 0.57, "HSE06": 0.52, "PBEsol": 0.38}, {"member": "bare Cu₂O(111)", "note": "2p3/2 of Al in C4H10AlO, bonded to O and C, and to 2 O of the surface; counted from free AlMe2(OiPr)'s Al bonded to O and 2 C; its own record has a doubt; its sort is unchecked against measurements", "r²SCAN": -0.97, "HSE06": -1.01, "PBEsol": -1.03}, {"member": "bare β-Ga₂O₃(010)", "note": "2p3/2 of Al in C4H10AlO, bonded to C and O, and to 3 O of the surface; counted from free AlMe2(OiPr)'s Al bonded to O and 2 C; its sort is unchecked against measurements", "r²SCAN": -0.36, "HSE06": -0.43, "PBEsol": -0.45}], "agreement": {"margin": 0.1, "all methods": {"on_each_member's_sign": {"agree": 3, "disagree": 0}, "on_each_pair's_order": {"agree": 3, "disagree": 0}}, "HSE06 against r²SCAN": {"on_each_member's_sign": {"agree": 3, "disagree": 0}, "on_each_pair's_order": {"agree": 3, "disagree": 0}, "mean_difference": -0.0533, "mean_absolute_difference_as_percent_of_the_mean_size": 8.4, "mean_absolute_difference_in_changes_between_members_as_percent_of_their_mean_size": 1.9}, "PBEsol against r²SCAN": {"on_each_member's_sign": {"agree": 3, "disagree": 0}, "on_each_pair's_order": {"agree": 3, "disagree": 0}, "mean_difference": -0.113, "mean_absolute_difference_as_percent_of_the_mean_size": 17.9, "mean_absolute_difference_in_changes_between_members_as_percent_of_their_mean_size": 8.4}}}, {"quantity": "O 1s binding energy from the clean face's vacuum level, in eV", "methods_and_checks": ["Plane-wave PAW DFT in VASP 6.6.1, as the difference of total energies with and without a core hole, corrected on a surface for the hole's periodic images. Each functional takes the same structure, which r²SCAN+rVV10 in our DFT code relaxed, mostly from a learned potential's proposal. Each element's binding energies are tied to one measured line, so the functionals' agreement on their size shows little, and it's their changes between members that test them. The runs have a frozen core, and on our test molecules r²SCAN's 2p shifts of Al, Si, P and S were on average 6 to 7% larger than all-electron PySCF's, by up to 0.6 eV, and some metals' were off by as large a share or more. A small shift whose initial- and final-state parts nearly cancel can be off by a larger one. A member with unlike atoms of an element gives the sort that its note names. Unless the quantity names an element, that atom can be of another element from one member to the next, as the one that binds comes first. Outside metals each face has its own zero, its vacuum level, so a change of binding energy between faces includes that of their potentials, and spectra wouldn't show it as it stands. Members can differ in their site and coverage, and their own records have the known errors."], "members": [{"member": "bare α-Al₂O₃(0001)", "note": "1s of O in C4H10AlO, bonded to C and Al, and to Al of the surface; its sort is unchecked against measurements", "r²SCAN": 537.55, "HSE06": 537.51, "PBEsol": 537.65}, {"member": "bare Cu₂O(111)", "note": "1s of O in C4H10AlO, bonded to C and Al; its own record has a doubt; its sort is unchecked against measurements", "r²SCAN": 536.15, "HSE06": 536.11, "PBEsol": 536.21}, {"member": "bare β-Ga₂O₃(010)", "note": "1s of O in C4H10AlO, bonded to C and Al, and to Ga of the surface; its sort is unchecked against measurements", "r²SCAN": 537.35, "HSE06": 537.31, "PBEsol": 537.46}], "agreement": {"margin": 0.1, "all methods": {"on_each_member's_sign": {"agree": 3, "disagree": 0}, "on_each_pair's_order": {"agree": 3, "disagree": 0}}, "HSE06 against r²SCAN": {"on_each_member's_sign": {"agree": 3, "disagree": 0}, "on_each_pair's_order": {"agree": 3, "disagree": 0}, "mean_difference": -0.04, "mean_absolute_difference_as_percent_of_the_mean_size": 0.0, "mean_absolute_difference_in_changes_between_members_as_percent_of_their_mean_size": 0.0}, "PBEsol against r²SCAN": {"on_each_member's_sign": {"agree": 3, "disagree": 0}, "on_each_pair's_order": {"agree": 3, "disagree": 0}, "mean_difference": 0.09, "mean_absolute_difference_as_percent_of_the_mean_size": 0.0, "mean_absolute_difference_in_changes_between_members_as_percent_of_their_mean_size": 3.6}}}, {"quantity": "shift from free AlMe2(OiPr)'s O bonded to C and Al, in eV", "methods_and_checks": ["Plane-wave PAW DFT in VASP 6.6.1, as the difference of total energies with and without a core hole, corrected on a surface for the hole's periodic images. Each functional takes the same structure, which r²SCAN+rVV10 in our DFT code relaxed, mostly from a learned potential's proposal. Each element's binding energies are tied to one measured line, so the functionals' agreement on their size shows little, and it's their changes between members that test them. The runs have a frozen core, and on our test molecules r²SCAN's 2p shifts of Al, Si, P and S were on average 6 to 7% larger than all-electron PySCF's, by up to 0.6 eV, and some metals' were off by as large a share or more. A small shift whose initial- and final-state parts nearly cancel can be off by a larger one. A member with unlike atoms of an element gives the sort that its note names. Unless the quantity names an element, that atom can be of another element from one member to the next, as the one that binds comes first. Outside metals each face has its own zero, its vacuum level, so a change of binding energy between faces includes that of their potentials, and spectra wouldn't show it as it stands. Members can differ in their site and coverage, and their own records have the known errors."], "members": [{"member": "bare α-Al₂O₃(0001)", "note": "1s of O in C4H10AlO, bonded to C and Al, and to Al of the surface; counted from free AlMe2(OiPr)'s O bonded to C and Al; its sort is unchecked against measurements", "r²SCAN": 0.75, "HSE06": 0.77, "PBEsol": 0.73}, {"member": "bare Cu₂O(111)", "note": "1s of O in C4H10AlO, bonded to C and Al; counted from free AlMe2(OiPr)'s O bonded to C and Al; its own record has a doubt; its sort is unchecked against measurements", "r²SCAN": -0.65, "HSE06": -0.64, "PBEsol": -0.71}, {"member": "bare β-Ga₂O₃(010)", "note": "1s of O in C4H10AlO, bonded to C and Al, and to Ga of the surface; counted from free AlMe2(OiPr)'s O bonded to C and Al; its sort is unchecked against measurements", "r²SCAN": 0.55, "HSE06": 0.56, "PBEsol": 0.54}], "agreement": {"margin": 0.1, "all methods": {"on_each_member's_sign": {"agree": 3, "disagree": 0}, "on_each_pair's_order": {"agree": 3, "disagree": 0}}, "HSE06 against r²SCAN": {"on_each_member's_sign": {"agree": 3, "disagree": 0}, "on_each_pair's_order": {"agree": 3, "disagree": 0}, "mean_difference": 0.0133, "mean_absolute_difference_as_percent_of_the_mean_size": 2.1, "mean_absolute_difference_in_changes_between_members_as_percent_of_their_mean_size": 0.7}, "PBEsol against r²SCAN": {"on_each_member's_sign": {"agree": 3, "disagree": 0}, "on_each_pair's_order": {"agree": 3, "disagree": 0}, "mean_difference": -0.03, "mean_absolute_difference_as_percent_of_the_mean_size": 4.6, "mean_absolute_difference_in_changes_between_members_as_percent_of_their_mean_size": 3.6}}}, {"quantity": "C 1s binding energy from the clean face's vacuum level, in eV", "methods_and_checks": ["Plane-wave PAW DFT in VASP 6.6.1, as the difference of total energies with and without a core hole, corrected on a surface for the hole's periodic images. Each functional takes the same structure, which r²SCAN+rVV10 in our DFT code relaxed, mostly from a learned potential's proposal. Each element's binding energies are tied to one measured line, so the functionals' agreement on their size shows little, and it's their changes between members that test them. The runs have a frozen core, and on our test molecules r²SCAN's 2p shifts of Al, Si, P and S were on average 6 to 7% larger than all-electron PySCF's, by up to 0.6 eV, and some metals' were off by as large a share or more. A small shift whose initial- and final-state parts nearly cancel can be off by a larger one. A member with unlike atoms of an element gives the sort that its note names. Unless the quantity names an element, that atom can be of another element from one member to the next, as the one that binds comes first. Outside metals each face has its own zero, its vacuum level, so a change of binding energy between faces includes that of their potentials, and spectra wouldn't show it as it stands. Members can differ in their site and coverage, and their own records have the known errors."], "members": [{"member": "bare α-Al₂O₃(0001)", "note": "1s of C in C4H10AlO, bonded to 3 H and Al, and to Al of the surface; its sort is unchecked against measurements", "r²SCAN": 289.76, "HSE06": 289.79, "PBEsol": 289.83}, {"member": "bare Cu₂O(111)", "note": "1s of C in C4H10AlO, bonded to 3 H and C, and to Cu of the surface; its own record has a doubt; its sort is unchecked against measurements", "r²SCAN": 290.33, "HSE06": 290.52, "PBEsol": 290.28}, {"member": "bare β-Ga₂O₃(010)", "note": "1s of C in CH3, bonded to 3 H, and to Ga of the surface; its sort is unchecked against measurements", "r²SCAN": 289.53, "HSE06": 289.54, "PBEsol": 289.57}]}, {"quantity": "shift from free AlMe2(OiPr)'s C bonded to 3 H and Al, in eV", "methods_and_checks": ["Plane-wave PAW DFT in VASP 6.6.1, as the difference of total energies with and without a core hole, corrected on a surface for the hole's periodic images. Each functional takes the same structure, which r²SCAN+rVV10 in our DFT code relaxed, mostly from a learned potential's proposal. Each element's binding energies are tied to one measured line, so the functionals' agreement on their size shows little, and it's their changes between members that test them. The runs have a frozen core, and on our test molecules r²SCAN's 2p shifts of Al, Si, P and S were on average 6 to 7% larger than all-electron PySCF's, by up to 0.6 eV, and some metals' were off by as large a share or more. A small shift whose initial- and final-state parts nearly cancel can be off by a larger one. A member with unlike atoms of an element gives the sort that its note names. Unless the quantity names an element, that atom can be of another element from one member to the next, as the one that binds comes first. Outside metals each face has its own zero, its vacuum level, so a change of binding energy between faces includes that of their potentials, and spectra wouldn't show it as it stands. Members can differ in their site and coverage, and their own records have the known errors."], "members": [{"member": "bare α-Al₂O₃(0001)", "note": "1s of C in C4H10AlO, bonded to 3 H and Al, and to Al of the surface; counted from free AlMe2(OiPr)'s C bonded to 3 H and Al; its sort is unchecked against measurements", "r²SCAN": 0.18, "HSE06": 0.18, "PBEsol": 0.16}, {"member": "bare Cu₂O(111)", "note": "1s of C in CH3, bonded to 3 H, and to O of the surface; counted from free AlMe2(OiPr)'s C bonded to 3 H and Al; its own record has a doubt; its sort is unchecked against measurements. Its energy was slow to settle, probably as electrons drifted into a level that the hole pulls down, so every functional's value may include some or all of that transfer.", "r²SCAN": 1.84, "HSE06": 1.85, "PBEsol": 1.65}, {"member": "bare β-Ga₂O₃(010)", "note": "1s of C in CH3, bonded to 3 H, and to Ga of the surface; counted from free AlMe2(OiPr)'s C bonded to 3 H and Al; its sort is unchecked against measurements", "r²SCAN": -0.05, "HSE06": -0.08, "PBEsol": -0.11}], "agreement": {"margin": 0.1, "all methods": {"on_each_member's_sign": {"agree": 2, "disagree": 0, "too_close_to_tell": 1}, "on_each_pair's_order": {"agree": 3, "disagree": 0}}, "HSE06 against r²SCAN": {"on_each_member's_sign": {"agree": 2, "disagree": 0, "too_close_to_tell": 1}, "on_each_pair's_order": {"agree": 3, "disagree": 0}, "mean_difference": -0.00667, "mean_absolute_difference_as_percent_of_the_mean_size": 1.9, "mean_absolute_difference_in_changes_between_members_as_percent_of_their_mean_size": 2.1}, "PBEsol against r²SCAN": {"on_each_member's_sign": {"agree": 2, "disagree": 0, "too_close_to_tell": 1}, "on_each_pair's_order": {"agree": 3, "disagree": 0}, "mean_difference": -0.09, "mean_absolute_difference_as_percent_of_the_mean_size": 13.0, "mean_absolute_difference_in_changes_between_members_as_percent_of_their_mean_size": 9.0}}}, {"quantity": "shift from free AlMe2(OiPr)'s C bonded to H, O and 2 C, in eV", "methods_and_checks": ["Plane-wave PAW DFT in VASP 6.6.1, as the difference of total energies with and without a core hole, corrected on a surface for the hole's periodic images. Each functional takes the same structure, which r²SCAN+rVV10 in our DFT code relaxed, mostly from a learned potential's proposal. Each element's binding energies are tied to one measured line, so the functionals' agreement on their size shows little, and it's their changes between members that test them. The runs have a frozen core, and on our test molecules r²SCAN's 2p shifts of Al, Si, P and S were on average 6 to 7% larger than all-electron PySCF's, by up to 0.6 eV, and some metals' were off by as large a share or more. A small shift whose initial- and final-state parts nearly cancel can be off by a larger one. A member with unlike atoms of an element gives the sort that its note names. Unless the quantity names an element, that atom can be of another element from one member to the next, as the one that binds comes first. Outside metals each face has its own zero, its vacuum level, so a change of binding energy between faces includes that of their potentials, and spectra wouldn't show it as it stands. Members can differ in their site and coverage, and their own records have the known errors."], "members": [{"member": "bare α-Al₂O₃(0001)", "note": "1s of C in C4H10AlO, bonded to H, O and 2 C; counted from free AlMe2(OiPr)'s C bonded to H, O and 2 C; its sort is unchecked against measurements", "r²SCAN": 0.19, "HSE06": 0.2, "PBEsol": 0.16}, {"member": "bare Cu₂O(111)", "note": "1s of C in C4H10AlO, bonded to H, O and 2 C; counted from free AlMe2(OiPr)'s C bonded to H, O and 2 C; its own record has a doubt; its sort is unchecked against measurements", "r²SCAN": -0.08, "HSE06": -0.02, "PBEsol": -0.15}, {"member": "bare β-Ga₂O₃(010)", "note": "1s of C in C4H10AlO, bonded to H, O and 2 C; counted from free AlMe2(OiPr)'s C bonded to H, O and 2 C; its sort is unchecked against measurements", "r²SCAN": 0.02, "HSE06": 0.02, "PBEsol": -0.01}], "agreement": {"margin": 0.1, "all methods": {"on_each_member's_sign": {"agree": 1, "disagree": 0, "too_close_to_tell": 2}, "on_each_pair's_order": {"agree": 2, "disagree": 0, "too_close_to_tell": 1}}, "HSE06 against r²SCAN": {"on_each_member's_sign": {"agree": 1, "disagree": 0, "too_close_to_tell": 2}, "on_each_pair's_order": {"agree": 2, "disagree": 0, "too_close_to_tell": 1}, "mean_difference": 0.0233, "mean_absolute_difference_as_percent_of_the_mean_size": null, "mean_absolute_difference_in_changes_between_members_as_percent_of_their_mean_size": 22.2}, "PBEsol against r²SCAN": {"on_each_member's_sign": {"agree": 1, "disagree": 0, "too_close_to_tell": 2}, "on_each_pair's_order": {"agree": 2, "disagree": 0, "too_close_to_tell": 1}, "mean_difference": -0.0433, "mean_absolute_difference_as_percent_of_the_mean_size": null, "mean_absolute_difference_in_changes_between_members_as_percent_of_their_mean_size": 14.8}}}, {"quantity": "shift from free AlMe2(OiPr)'s C bonded to 3 H and C, in eV", "methods_and_checks": ["Plane-wave PAW DFT in VASP 6.6.1, as the difference of total energies with and without a core hole, corrected on a surface for the hole's periodic images. Each functional takes the same structure, which r²SCAN+rVV10 in our DFT code relaxed, mostly from a learned potential's proposal. Each element's binding energies are tied to one measured line, so the functionals' agreement on their size shows little, and it's their changes between members that test them. The runs have a frozen core, and on our test molecules r²SCAN's 2p shifts of Al, Si, P and S were on average 6 to 7% larger than all-electron PySCF's, by up to 0.6 eV, and some metals' were off by as large a share or more. A small shift whose initial- and final-state parts nearly cancel can be off by a larger one. A member with unlike atoms of an element gives the sort that its note names. Unless the quantity names an element, that atom can be of another element from one member to the next, as the one that binds comes first. Outside metals each face has its own zero, its vacuum level, so a change of binding energy between faces includes that of their potentials, and spectra wouldn't show it as it stands. Members can differ in their site and coverage, and their own records have the known errors."], "members": [{"member": "bare α-Al₂O₃(0001)", "note": "1s of C in C4H10AlO, bonded to 3 H and C; counted from free AlMe2(OiPr)'s C bonded to 3 H and C; its sort is unchecked against measurements", "r²SCAN": -0.2, "HSE06": -0.2, "PBEsol": -0.24}, {"member": "bare Cu₂O(111)", "note": "1s of C in C4H10AlO, bonded to 3 H and C, and to Cu of the surface; counted from free AlMe2(OiPr)'s C bonded to 3 H and C; its own record has a doubt; its sort is unchecked against measurements", "r²SCAN": 0.04, "HSE06": 0.22, "PBEsol": -0.04}, {"member": "bare β-Ga₂O₃(010)", "note": "1s of C in C4H10AlO, bonded to 3 H and C; the mean of 1 at -0.35 and 1 at 0.02 in r²SCAN; counted from free AlMe2(OiPr)'s C bonded to 3 H and C; its sort is unchecked against measurements", "r²SCAN": -0.17, "HSE06": -0.16, "PBEsol": -0.2}], "agreement": {"margin": 0.1, "all methods": {"on_each_member's_sign": {"agree": 2, "disagree": 0, "too_close_to_tell": 1}, "on_each_pair's_order": {"agree": 2, "disagree": 0, "too_close_to_tell": 1}}, "HSE06 against r²SCAN": {"on_each_member's_sign": {"agree": 2, "disagree": 0, "too_close_to_tell": 1}, "on_each_pair's_order": {"agree": 2, "disagree": 0, "too_close_to_tell": 1}, "mean_difference": 0.0633, "mean_absolute_difference_as_percent_of_the_mean_size": 46.3, "mean_absolute_difference_in_changes_between_members_as_percent_of_their_mean_size": 75.0}, "PBEsol against r²SCAN": {"on_each_member's_sign": {"agree": 2, "disagree": 0, "too_close_to_tell": 1}, "on_each_pair's_order": {"agree": 2, "disagree": 0, "too_close_to_tell": 1}, "mean_difference": -0.05, "mean_absolute_difference_as_percent_of_the_mean_size": 36.6, "mean_absolute_difference_in_changes_between_members_as_percent_of_their_mean_size": 20.8}}}, {"quantity": "shift from the substrate's own line, of a surface atom that the species has changed, in eV", "methods_and_checks": ["Plane-wave PAW DFT in VASP 6.6.1, as the difference of total energies with and without a core hole, corrected on a surface for the hole's periodic images. Each functional takes the same structure, which r²SCAN+rVV10 in our DFT code relaxed, mostly from a learned potential's proposal. Each element's binding energies are tied to one measured line, so the functionals' agreement on their size shows little, and it's their changes between members that test them. The runs have a frozen core, and on our test molecules r²SCAN's 2p shifts of Al, Si, P and S were on average 6 to 7% larger than all-electron PySCF's, by up to 0.6 eV, and some metals' were off by as large a share or more. A small shift whose initial- and final-state parts nearly cancel can be off by a larger one. A member with unlike atoms of an element gives the sort that its note names. Unless the quantity names an element, that atom can be of another element from one member to the next, as the one that binds comes first. Outside metals each face has its own zero, its vacuum level, so a change of binding energy between faces includes that of their potentials, and spectra wouldn't show it as it stands. Members can differ in their site and coverage, and their own records have the known errors."], "members": [{"member": "bare α-Al₂O₃(0001)", "note": "1s of surface O bonded to 3 Al, and to Al of the species; its sort is unchecked against measurements", "r²SCAN": 0.95, "HSE06": 0.98, "PBEsol": 0.94}, {"member": "bare Cu₂O(111)", "note": "2p3/2 of surface Cu bonded to 2 H and O, and to C of the species; its own record has a doubt; its sort is unchecked against measurements", "r²SCAN": 0.63, "HSE06": 0.76, "PBEsol": 0.59}, {"member": "bare β-Ga₂O₃(010)", "note": "2p3/2 of surface Ga bonded to 3 O, and to O of the species; its sort is unchecked against measurements", "r²SCAN": 0.39, "HSE06": 0.4, "PBEsol": 0.4}], "agreement": {"margin": 0.1, "all methods": {"on_each_member's_sign": {"agree": 3, "disagree": 0}, "on_each_pair's_order": {"agree": 3, "disagree": 0}}, "HSE06 against r²SCAN": {"on_each_member's_sign": {"agree": 3, "disagree": 0}, "on_each_pair's_order": {"agree": 3, "disagree": 0}, "mean_difference": 0.0567, "mean_absolute_difference_as_percent_of_the_mean_size": 8.6, "mean_absolute_difference_in_changes_between_members_as_percent_of_their_mean_size": 21.4}, "PBEsol against r²SCAN": {"on_each_member's_sign": {"agree": 3, "disagree": 0}, "on_each_pair's_order": {"agree": 3, "disagree": 0}, "mean_difference": -0.0133, "mean_absolute_difference_as_percent_of_the_mean_size": 3.0, "mean_absolute_difference_in_changes_between_members_as_percent_of_their_mean_size": 8.9}}}]}